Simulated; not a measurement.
{"formula": "Al2CrS4", "space_group": "Imma", "property": "magnetic moments under pressure", "method": {"name": "r²SCAN, from cells of slightly less and more volume with the shape and atoms relaxed, at 0 K", "program": "dft", "known_error": "In our tests of r²SCAN on three strongly magnetic metals, the net moment's fall with pressure was within 12% of the measured one in two of them, but three times too small in YFe₂, and in 29 crystals whose d ln m/d ln V was 1 or more, another meta-GGA found no magnetic order in half, and typically differed by a factor of two in the rest."}, "notes": ["The remaining notes are on the crystal's structure and ground state.", "r²SCAN can give a metal moments that are too large, or that the real one lacks, and can choose the wrong order."], "caution": "The crystal's structure or ground state is in some doubt; see the notes after the results.", "structure": {"cell": {"a": 6.918, "b": 7.109, "c": 10.378}, "sites": [["Al", "4a", 0, 0, 0], ["Al", "4e", 0, 0.25, 0.6388], ["Cr", "4c", 0.25, 0.25, 0.25], ["S", "8h", 0, 0.0123, 0.2343], ["S", "8i", 0.2394, 0.25, -0.0021]], "relaxed_in": "r²SCAN", "starting_structure": "a calculated one from the Materials Project"}, "values": {"log_moment_slope_with_log_volume": 0.27, "hydrostatic_bulk_modulus_GPa": 90.5}, "ground_state": {"method": "r²SCAN", "program": "dft", "energy_above_hull_meV_per_atom": 33, "magnetic_order": "antiferromagnetic"}, "notes_on_the_results": {"notes": ["With 2% less and more volume (steps of 0.02 in ln V), and the shape and atoms relaxed, in the same magnetic order, the pressure changes by +1.87 and −1.75 GPa, which is a bulk modulus of 90.5 GPa. Each 1% of volume changes a by 0.31%, b by 0.26% and c by 0.44%.", "The integral of the spin density's size, which is 0.58 μB per atom, changes by −0.58% when squeezed and by +0.49% when stretched, so d ln m/d ln V is 0.27.", "The remaining notes are on the crystal's structure and ground state.", "Learned potentials relaxed some other structures of this formula and put them higher, and DFT didn't calculate them, so one may still be lower.", "The ground state's bands, in r²SCAN, touch or overlap only slightly, and that functional can close a real gap."]}, "run_times": {"this_property": ["r²SCAN relaxation in a fixed cell, 8 runs (14 atoms, 144 k-points, spin-polarised): from 13 s (2 steps) to 48 s (3 steps) on 16 vCPUs, summing to 3.8 min."]}}